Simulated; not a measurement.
{"what": "One Ar atom of 25 eV hits a rearranged form of amorphous Si₃N₄ with F and NH, along the normal, as an ion from a plasma would", "aimed_at": "point 1 of an evenly scattered sequence", "series": "Other records change one of the energy, the projectile, the angle, the aim and the surface.", "method": "Born–Oppenheimer dynamics on r²SCAN forces from plane-wave PAW DFT in VASP, at a cutoff of 400 eV, with the PAW files Si_GW, N_GW_new, H_GW, F_GW_new and Ar_GW, the Γ point, Gaussian smearing of 0.08 eV and no dipole correction. Our script moved the atoms by velocity Verlet, with a varying time step. The slab was relaxed in r²SCAN, to forces of 0.02 eV/Å, and starts at rest, with no thermal or zero-point motion. The Ar arrives as a neutral atom with 25 eV far from the surface, and stands for an ion that has been neutralised on its way in. The atoms at the slab's back are on weak springs, with friction and a mass of at least 16 daltons, so that they take up the shock as a deep solid would. Atoms over 6.1 Å to the side of the first contact have a weaker friction, which takes up what would have spread sideways, unless the projectile has touched them or they're off their sites. Spin-polarised states are tried as atoms come loose. They're also tried every 70 steps while a bond is broken. If a trial's state is lower, and the atom or group that gains the moment is loose, that gets the difference back as motion, having been pulled back by too high a state. Otherwise the difference is lost. Whatever comes clear of the slab is taken out of the cell, and its energy is corrected for the rest of its way by calculating it and the slab apart. The run ends 60 fs after the last atom had 1 eV or was on its way out, or at a limit of time or steps. It goes on for up to 510 fs after the hardest collision while a halogen, or a projectile heavier than He, is driven in and most of the energy is potential, since it may then rebound. If a bond has changed, an atom other than H is over 2 Å from its place, or the slab has gained or lost an atom, it's then relaxed with its back held, which is a sudden quench.", "surface": "The slab was cut from a glass that learned NEP potentials quenched from the melt, and that r²SCAN+rVV10 relaxed to zero stress. Its lower part is held, and the cut bonds there are capped with H. The learned PET-MAD-S 1.6 annealed both the glass and the slab's top, and r²SCAN+rVV10 then chose among several forms. This is one patch of 1.2 nm² of one glass, whose sites differ from each other and from other patches'. Its top has tetrahedra that share an edge, which may be unusually reactive. All that, and any count in its name, describes the surface as it was first made. A further search with nothing added, on learned potentials and then in DFT, found a rearranged form, which is the start here. Its energy against the first, in eV a cell, is -0.44 in r²SCAN+rVV10, -0.82 in RPBE and -0.46 in rev-vdW-DF2. Back bonds broken: 2 Si–N. New ones: 2 Si–N. Pairs of tetrahedra that share an edge, which may be unusually reactive: 6, against 5 at first. A real surface needn't have this form. For this impact it was repeated sideways, to 2 times the area. The cell is Si₆₂N₈₂F₁₀H₃₆, over 233 Å², and 8.8 Å thick. Here only 54 atoms count as its back, and the rest are free.", "known_errors": "This is one trajectory, and no yield or mean. The first collision changes smoothly with the aim and the energy, but what leaves and what damage stays can change wholly with a shift of a few tenths of an Å, as a real surface's vibrations would bring. The surface is undamaged, where one under a plasma is soon disordered. The electrons stay in their ground state, so an ion's neutralisation energy and any heating of the electrons are left out. Along the part of its path that lies no more than 1 Å outside the slab, Lindhard and Scharff's formula puts the projectile's loss to them at 1.1 eV (4% of its energy), which is only a rough guide for so slow an atom, and ignores the slab's gap, which should lessen it. The usual cells' sizes and frictions were tested with the learned potential NEP89 and a ZBL repulsion, on 780 impacts of Ar at 25 to 75 eV on 13 surfaces, against cells of about 800 to 1,500 atoms, which for the amorphous ones were wider but no deeper. The projectile's fate was the same in 97%, and the energy that it kept differed by a mean 0.4% of the impact's. Where either cell lost an atom off its top, both lost as many in about 70%. The counts of broken bonds differed by 28% of their mean. This sort of impact hasn't been checked against measurements.", "doubts": ["Some of these results are doubtful; see the notes after them."], "depths": "Depths count down from the host's top, which is the highest atom of its own elements in the slab at rest, outside any loose molecule, and are negative above that. Bonds are judged by distance.", "first_atoms_near_the_line_of_flight_in_r²SCAN": [{"atom": "H", "depth_Å": -0.65, "off_the_line_by_Å": 1.77, "bonded_to": "1 N", "its_shortest_bond_Å": 1.01, "Bader_charge_e": 0.51}, {"atom": "N", "depth_Å": 0.0, "off_the_line_by_Å": 1.3, "bonded_to": "2 Si and 1 H", "its_shortest_bond_Å": 1.01, "Bader_charge_e": -2.01}, {"atom": "Si", "depth_Å": 1.37, "off_the_line_by_Å": 0.42, "bonded_to": "4 N", "its_shortest_bond_Å": 1.68, "Bader_charge_e": 3.08}, {"atom": "N", "depth_Å": 0.98, "off_the_line_by_Å": 1.44, "bonded_to": "2 Si and 1 H", "its_shortest_bond_Å": 1.02, "Bader_charge_e": -2.07}], "outcome_in_r²SCAN": "The Ar is reflected, and keeps 2.62 eV (10.5% of its energy). Nothing else leaves within 318 fs. No bond is left broken or new.", "the_trajectory_in_r²SCAN": {"fs": 318, "steps": 295, "the_projectile's_greatest_depth_Å": 0.18, "its_closest_approaches_Å": {"F": 2.98, "H": 1.96, "N": 1.88, "Si": 1.81}, "what_came_clear": [{"what": "Ar", "through": "the top", "clear_after_fs": 192, "kinetic_energy_far_away_eV": 2.62, "degrees_from_the_normal": 36, "turned_by_degrees": 144, "cost_of_the_rest_of_its_way_when_taken_out_eV": 0.02}], "greatest_kinetic_energy_of_one_of_the_slab's_atoms_eV": {"Si": {"in_the_trajectory": 1.38, "from_a_head-on_collision_of_two_free_atoms": 24.24}, "N": {"in_the_trajectory": 4.25, "from_a_head-on_collision_of_two_free_atoms": 19.22}, "F": {"in_the_trajectory": 1.01, "from_a_head-on_collision_of_two_free_atoms": 21.84}, "H": {"in_the_trajectory": 1.08, "from_a_head-on_collision_of_two_free_atoms": 2.4}}, "where_the_energy_is_at_the_end_eV": {"the_motion_of_all_that_left": 2.62, "the_motion_of_all_that_stayed": 7.02, "potential_energy": 6.67, "taken_up_by_friction": 9.42, "lost_by_the_total's_error": -0.73}, "some_steps": {"columns": ["fs", "the projectile's depth, Å", "its kinetic energy, eV", "its nearest atom, Å", "the slab's kinetic energy, eV", "the potential energy, eV"], "rows": [[1.2, -3.12, 25.01, "H 3.04", 0.0, 0.0], [7.1, -2.47, 24.84, "H 2.54", 0.0, 0.16], [13.1, -1.82, 23.66, "H 2.16", 0.05, 1.3], [19.3, -1.18, 19.36, "N 1.91", 0.84, 4.82], [26.5, -0.56, 12.76, "N 2.01", 3.69, 8.56], [34.0, -0.11, 5.51, "Si 1.81", 7.19, 12.33], [37.0, 0.0, 3.64, "Si 1.82", 8.11, 13.28], [54.3, 0.18, 2.63, "Si 2.42", 8.9, 13.48], [91.6, -0.2, 1.88, "H 2.41", 8.9, 13.79], [130.7, -1.09, 2.45, "H 2.13", 10.19, 10.75], [148.3, -1.59, 2.61, "H 2.46", 9.41, 10.64], [183.0, -2.59, 2.64, "F 3.42", 7.25, 11.31], [224.1, null, null, null, 8.56, 8.27], [305.1, null, null, null, 6.8, 7.27]]}}, "the_hardest_collision": {"about": "The step with the greatest force on the projectile, before anything had left. Its potential energy counts from the slab at rest and the projectile far away, and is a single point in each method on r²SCAN's structures.", "fs": 34.0, "depth_Å": -0.11, "nearest_atom": "Si", "distance_Å": 1.81, "r²SCAN_force_eV_per_Å": 20.1, "the_projectile's_kinetic_energy_eV": 5.51, "potential_energy_eV": {"r²SCAN": 12.32, "r²SCAN+rVV10": 12.14, "PBEsol": 11.61, "RPBE": 12.88}, "the_methods'_spread": "1.27 eV, which is 5% of the impact's energy"}, "tests": [{"test": "The whole impact again in r²SCAN, in a larger cell (Si₁₂₄N₁₆₄F₂₀H₇₂, over 466 Å² and 8.8 Å thick)", "outcome": "The Ar is reflected, and keeps 2.63 eV (10.5% of its energy). Nothing else leaves within 336 fs. No bond is left broken or new.", "the_projectile's_greatest_depth_Å": 0.18, "the_fastest_recoil_eV": 4.16}], "starting_structure": {"about": "36 atoms at and beneath the first contact, relaxed in r²SCAN. All places are in Cartesian Å, with x and y from the aim, and z from the host's top. The line of flight crosses x = y = 0 at z = 2.67.", "cell": [[-10.136, 10.854, 0.0], [-11.321, -10.854, 0.0], [0.0, 0.0, 22.8]], "r²SCAN_gap_on_these_k-points_eV": 4.48, "atoms": ["H 1.49 -0.95 0.65", "F 1.66 3.99 0.63", "N 1.28 -0.20 0.00", "F 1.65 -3.77 -0.33", "F -3.66 -1.54 -0.37", "H -2.06 2.84 -0.58", "N 3.06 2.09 -0.68", "H -1.74 0.68 -0.75", "Si 2.14 3.57 -0.82", "Si -4.23 2.18 -0.97", "N -1.41 -0.26 -0.98", "H -1.80 -3.53 -0.99", "Si 2.36 0.56 -1.05", "N -2.57 2.37 -1.32", "Si 0.22 -0.36 -1.37", "Si -2.55 -1.38 -1.52", "N -1.79 -2.87 -1.76", "Si 1.78 -4.44 -1.78", "N 0.68 3.47 -1.82", "Si 4.31 1.95 -1.86", "N 3.39 -0.63 -1.93", "N 1.11 0.87 -2.20", "N 0.69 -1.73 -2.31", "N 0.16 -4.61 -2.41", "Si -0.39 -2.98 -2.75", "N 2.69 -3.32 -2.77", "Si -2.07 2.64 -2.95", "Si 2.30 -1.60 -2.96", "N -3.25 -0.99 -3.03", "Si 0.71 2.27 -3.12", "N 3.44 1.85 -3.31", "N -0.81 1.72 -3.71", "Si -3.72 0.37 -4.04", "N -0.60 -2.65 -4.40", "N 2.69 -0.82 -4.55", "Si -1.13 1.01 -5.31"]}, "notes_on_the_results": {"doubts": ["The total energy rose by up to 0.73 eV (3% of the impact's energy)."]}, "run_times": ["r²SCAN relaxation in VASP, 4 runs (190 to 380 atoms): 3,212 to 13,825 s each on 32 vCPUs (AMD EPYC, Intel Xeon).", "single points of a free atom or molecule in VASP, in several spin states (r²SCAN) (1 atoms): 32 s on 16 vCPUs (AMD EPYC).", "a leg of a r²SCAN trajectory in VASP, 22 runs (191 to 381 atoms): 1,958 to 7,990 s each on 32 vCPUs (AMD EPYC, Intel Xeon).", "single points in VASP (r²SCAN, r²SCAN+rVV10, PBEsol, RPBE), 2 runs (190 to 191 atoms): 456 to 596 s each on 32 vCPUs (AMD EPYC, Intel Xeon).", "single points of a free atom or molecule in VASP, in several spin states (r²SCAN, r²SCAN+rVV10, PBEsol, RPBE) (1 atoms): 54 s on 16 vCPUs (AMD EPYC).", "r²SCAN single point in VASP, with Bader's charges by critic2 (190 atoms): 361 s on 32 vCPUs (AMD EPYC)."]}